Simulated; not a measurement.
{"formula": "ScGeNbO6", "space_group": "P4_2nm", "property": "lattice thermal conductivity", "of": {"temperature_K": 600}, "method": {"name": "the phonons' Boltzmann equation with three-phonon, four-phonon and isotope scattering, and wave-like tunnelling between branches, on forces from r²SCAN", "program": "The DFT code, phono3py 4.13 and FourPhonon 1.3, with our own scripts for the force constants", "known_error": "In our test of r²SCAN near 300 K on 7 crystals with such strongly damped phonons, it was typically a factor of 1.4 from the measured value, and mostly too low."}, "notes": ["The crystal is taken as perfectly ordered, and any mixing of its elements on one kind of site, as in a solid solution, would usually lower the conductivity, and greatly if their masses differ widely.", "The conductivity is a mean over directions, for the perfect lattice as it is at 0 K, whether or not that survives to this temperature.", "The force constants were fitted to the forces in 78 randomly displaced supercells, with Born charges found by perturbation theory with r²SCAN.", "The strongest bonds set the cubic forces' share, which says little of a loosely held atom.", "The carriers' medians are weighted by the heat that each mode carries, and that of the free path needn't be the product of the other two. These medians follow whichever modes still carry the heat, so more scattering can raise them.", "Branches are counted from the lowest at each wavevector.", "The phonons' mesh has 405 wavevectors, and a listed mode's share of the heat is that of all its equivalent wavevectors together. The modes nearest Γ also stand for the longer waves that the mesh misses, so their shares, and those of the lowest frequencies, depend on the mesh.", "Tunnelling between branches is in the conductivity, and is left out of the shares of the heat and of the medians.", "An element's sites are numbered in the order in which the structure lists them.", "Wavevectors q are in the reciprocal axes of the conventional cell.", "The remaining notes are on the crystal's structure and ground state.", "The gap in r²SCAN is typically 20 to 30% too narrow, by our tests."], "caution": "Some of these results are doubtful; see the notes after them.", "values": {"conductivity_W_per_m_K": 4.8, "conductivity_by_axis_W_per_m_K": {"a": 4.9, "b": 4.9, "c": 4.6}, "isotopically_pure_conductivity_W_per_m_K": 4.8, "conductivity_in_100_nm_grains_W_per_m_K": 4.1, "conductivity_by_axis_within_one_100_nm_grain_W_per_m_K": {"a": 4.2, "b": 4.2, "c": 3.9}, "frequency_below_which_heat_is_carried_in_100_nm_grains_cm-1": {"50%": 107, "90%": 300}, "percent_of_heat_by_the_lowest_three_branches_in_100_nm_grains": 53, "lattice_thermal_diffusivity_mm2_per_s": 1.4, "isochoric_heat_capacity_MJ_per_m3_K": 3.46, "heat_carriers": {"median_free_path_nm": 9.4, "median_speed_km_per_s": 4.0, "median_lifetime_ps": 1.8, "percent_of_heat_capacity_that_carries_half_the_heat": 0.97}, "frequency_below_which_heat_is_carried_cm-1": {"50%": 94, "90%": 270}, "percent_of_heat_by_frequency_cm-1": {"0 to 50": 22, "50 to 100": 32, "100 to 150": 19, "150 to 200": 10, "200 to 250": 5, "250 to 300": 4, "300 to 350": 3, "over 350": 5}, "percent_of_heat_by_branch": {"1": 27, "2": 18, "3": 16, "4": 4, "5": 6, "6": 2, "7 to 54": 27}, "modes_that_carry_the_most_heat": [{"branch": 1, "at": "q = (1/9, 0, 0)", "equivalent_wavevectors": 4, "frequency_cm-1": 35, "speed_km_per_s": 4.2, "lifetime_ps": 28, "percent_of_heat": 5.5}, {"branch": 3, "at": "q = (0, 0, 1/5)", "equivalent_wavevectors": 2, "frequency_cm-1": 70, "speed_km_per_s": 9.5, "lifetime_ps": 12, "percent_of_heat": 5.0}, {"branch": 3, "at": "q = (1/9, 0, 0)", "equivalent_wavevectors": 4, "frequency_cm-1": 58, "speed_km_per_s": 7.2, "lifetime_ps": 6.6, "percent_of_heat": 3.6}, {"branch": 1, "at": "q = (1/9, 0, 1/5)", "equivalent_wavevectors": 8, "frequency_cm-1": 48, "speed_km_per_s": 4.3, "lifetime_ps": 11, "percent_of_heat": 3.5}, {"branch": 1, "at": "q = (1/9, 1/9, 0)", "equivalent_wavevectors": 4, "frequency_cm-1": 35, "speed_km_per_s": 3.0, "lifetime_ps": 35, "percent_of_heat": 2.9}, {"branch": 1, "at": "q = (1/9, 1/9, 1/5)", "equivalent_wavevectors": 8, "frequency_cm-1": 46, "speed_km_per_s": 3.4, "lifetime_ps": 13, "percent_of_heat": 2.3}, {"branch": 2, "at": "q = (1/9, 0, 1/5)", "equivalent_wavevectors": 8, "frequency_cm-1": 57, "speed_km_per_s": 5.2, "lifetime_ps": 4.7, "percent_of_heat": 2.3}, {"branch": 1, "at": "q = (2/9, 1/9, 1/5)", "equivalent_wavevectors": 16, "frequency_cm-1": 72, "speed_km_per_s": 4.4, "lifetime_ps": 4.4, "percent_of_heat": 2.2}], "heat_capacity_weighted_anharmonic_linewidth_percent_of_frequency": 5.2, "cubic_forces_at_classical_thermal_displacements_percent_of_harmonic": 19, "four_phonon_percent_of_heat_carrying_phonons_scattering": 9, "tunnelling_percent_of_conductivity": 24}, "structure": {"cell": {"a": 4.654, "c": 9.133}, "sites": [["Sc", "2a", 0, 0, 0], ["Ge", "2a", 0, 0, 0.3301], ["Nb", "2a", 0, 0, 0.6676], ["O", "4c", 0.1835, 0.1835, 0.4888], ["O", "4c", 0.1957, 0.1957, 0.1779], ["O", "4c", 0.2078, 0.2078, 0.8186]], "relaxed_in": "r²SCAN", "starting_structure": "a calculated one from the Alexandria database"}, "ground_state": {"method": "r²SCAN", "program": "dft", "energy_above_hull_meV_per_atom": 64, "magnetic_order": "none"}, "notes_on_the_results": {"notes": ["The conductivity would be 8% higher without four-phonon scattering, and unchanged in the relaxation-time approximation.", "Our own correction for the longest sound waves, which phono3py's mesh samples poorly, gives 11% of the conductivity.", "The grains' walls are taken to scatter every phonon. The conductivity in grains includes 1.1 W/(m K) of tunnelling, which was calculated again with the walls' scattering added to the modes' widths. The values by axis within one grain include tunnelling.", "Tunnelling isn't calculated again for the mean values without four-phonon scattering and with one isotope of each element, but is held at 1.1 W/(m K).", "By the fitted force constants, the lowest optical mode at Γ is 87 cm⁻¹, moving the atoms mostly perpendicular to c, with 61% of its kinetic energy on Nb, 18% on Ge and 16% on Sc; and the lowest mode of the waves that double the cell, at M, is 60 cm⁻¹, moving the atoms mostly perpendicular to c, with 46% of its kinetic energy on Nb, 29% on Sc and 23% on O (10% on O3). A mode can be low because its atoms are heavy, so these shares needn't show which atom is held most loosely.", "At 600 K its phonons are strongly damped. Heat then also shifts their frequencies, which is left out, and can change the value by a third or more.", "A separate calculation of its harmonic spectrum, by frozen waves, found no imaginary mode at its own wavevectors."]}, "run_times": {"this_property": ["Drawing of randomly displaced supercells: 3 s on 4 vCPUs (AMD EPYC).", "r²SCAN single point, 22 runs: from 21 s (54 atoms, 6 k-points) to 32 s (54 atoms, 2×2×2 k-mesh) on 4 vCPUs (Intel Xeon), summing to 9.8 min.", "r²SCAN single point, 60 runs: from 7 s (72 atoms, 6 k-points) to 21 s (90 atoms, 2×2×2 k-mesh) on 16 vCPUs (AMD EPYC), summing to 13 min.", "r²SCAN DFPT permittivity and Born charges with their ground state (18 atoms, 64 k-points, further k-points of its own for the field's response): 9 s on 16 vCPUs (AMD EPYC).", "phono3py and FourPhonon, phonon Boltzmann transport with three-phonon scattering and randomly sampled four-phonon processes, after a fit of force constants to given forces (18 atoms, 405 three-phonon q-points): 2.8 min on 16 vCPUs (AMD EPYC).", "Together these used 4.8 vCPU-hours."]}}